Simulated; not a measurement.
{"formula": "Y5W2O12", "space_group": "C2/m", "property": "surface energy and band edges", "of": {"face": "(0 0 1)", "terminations": ["O, with YO at 0.19 Å beneath it as cut", "Y, with 2 O at 0.46 Å beneath it as cut"]}, "method": {"name": "r²SCAN+U (U = 3 eV on W) on a slab, with HSE06 for the band edges that are marked so", "program": "dft"}, "notes": ["The cut breaks 17.1 Y–O (2.21 to 2.44 Å) bonds per nm², for the two new faces together.", "The slab's two sides differ, so its energy and stress are their means, and any pair of numbers is in the order of the terminations.", "With a U, the d or f electrons at a face may have several states, and no other was sought.", "The slab is bare and stoichiometric. A learned potential (PET-OMat) chose its cut and starting positions, from which r²SCAN+U relaxed it, with its middle held.", "The values leave out spin–orbit coupling.", "The remaining notes are on the crystal's structure and ground state.", "A U works against bonds between atoms of Mo or W, and favours moments in their place. There are such bonds in this crystal, whose energy above the hull may therefore be much too high, unless the competing phases have them too.", "r²SCAN+U can choose the wrong magnetic order, or give one to a crystal that really has none."], "caution": "Some of these results are doubtful; see the notes after them.", "values": {"mean_surface_energy_J_per_m2": null, "ionisation_energy_eV": null, "electron_affinity_eV": null}, "structure": {"cell": {"a": 12.304, "b": 5.716, "c": 7.526, "beta": 108.02}, "sites": [["Y", "2a", 0, 0, 0], ["Y", "4i", 0.3047, 0, 0.139], ["Y", "4i", 0.3136, 0, 0.6773], ["W", "4h", 0, 0.2175, 0.5], ["O", "4i", 0.0009, 0, 0.294], ["O", "4i", 0.4996, 0, 0.3196], ["O", "8j", 0.1549, 0.2523, 0.0749], ["O", "8j", 0.1637, 0.2563, 0.5832]], "relaxed_in": "r²SCAN+U (U = 3 eV on W)", "starting_structure": "a calculated one from the Alexandria database", "slab": {"atoms": 57, "thickness_A": 21.5, "surface_cell": {"a": 5.72, "b": 6.78, "gamma": 114.9}}}, "ground_state": {"method": "r²SCAN+U", "program": "dft", "energy_above_hull_meV_per_atom": 26, "magnetic_order": "ferromagnetic", "kind_of_order_is_decided_in_this_method": false}, "notes_on_the_results": {"notes": ["The slab, or the cell that it's set against, may not have kept the crystal's state of spins and orbitals, since the slab has under a quarter of that cell's gap. So its figures are unreliable, and none is given as a value.", "The remaining notes are on the crystal's structure and ground state.", "The lowest calculated mixture of competing phases rests on the fitted energy of W, with which that metal's compounds are usually off by 0.1 eV for each of its atoms, and seldom by over 0.3. Alloys and other metal-rich compounds of W are left out in r²SCAN+U, and one of them might lower the mixture.", "The magnetic order is undecided, since the lowest states are too close to rank with confidence.", "Where a spin is spread over several atoms, as here, the gap in r²SCAN+U was mostly from a tenth to nearly all of HSE06's in our tests."], "on_the_method": {"known_error": "None applies, since it gives no value."}}, "run_times": {"this_property": ["The learned potential PET-OMat, first guess at the structure, which DFT may not use (19 atoms): 14 s on 4 vCPUs (AMD EPYC).", "The learned potential PET-OMat, screening and relaxations of candidate slabs, 3 runs (at most 96 atoms): from 62 s (1 face) to 9.8 min (14 faces) on 16 vCPUs (AMD EPYC), summing to 15 min.", "r²SCAN+U relaxation in a fixed cell, 7 runs (spin-polarised, cell with vacuum): from 51 s (57 atoms, 6 k-points, 8 steps) to 9.0 min (95 atoms, 30 k-points, 9 steps) on 16 vCPUs, summing to 38 min.", "r²SCAN+U relaxation in a fixed cell (38 atoms, 9 k-points, spin-polarised, cell with vacuum, 7 steps): 5.5 min on 4 vCPUs (Intel Xeon 6975P-C).", "r²SCAN+U relaxation in a fixed cell (57 atoms, 30 k-points, spin-polarised, cell with vacuum, 2 steps): 7 s on one H100 GPU.", "r²SCAN+U single point, 4 runs (spin-polarised): from 6 s (76 atoms, 15 k-points, cell with vacuum) to 10 s (57 atoms, 56 k-points, cell with vacuum) on one H100 GPU, summing to 30 s.", "r²SCAN+U single point (19 atoms, 165 k-points, spin-polarised): 60 s on 4 vCPUs (AMD EPYC 9R45).", "r²SCAN+U single point, 11 runs (spin-polarised): from 7 s (19 atoms, 4×4×4 k-mesh) to 8.5 min (95 atoms, 56 k-points, cell with vacuum) on 16 vCPUs (AMD EPYC), summing to 34 min.", "r²SCAN+U single point with band energies (114 atoms, 15 k-points, bands at 17 k-points, spin-polarised, cell with vacuum): 5.4 min on 16 vCPUs (AMD EPYC).", "r²SCAN+U single point with band energies (19 atoms, 30 k-points, bands at 1 k-point, spin-polarised): 20 s on 4 vCPUs (AMD EPYC).", "HSE06 single point with band energies (19 atoms, 30 k-points, bands at 2 k-points, spin-polarised): 35 s on 16 vCPUs (AMD EPYC).", "HSE06 single point, 3 runs (spin-polarised, cell with vacuum): from 5.2 min (57 atoms, 9 k-points) to 12 min (76 atoms, 6 k-points) on 16 vCPUs (AMD EPYC), summing to 25 min.", "Together these used 32 vCPU-hours and 38 s of an H100.", "These runs were for 3 cuts of its faces together."]}}